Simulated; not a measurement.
{"formula": "C10H8BCl2N2", "space_group": "P-1", "property": "electric field gradients and quadrupole couplings", "method": {"name": "r²SCAN+rVV10", "program": "dft", "known_error": "In our tests on 74 crystals, 83 quadrupole couplings of various elements lay typically 10% from the measured ones, and within 25% four times in five, though small ones can be far off."}, "notes": ["The gradients are for atoms at rest. Vzz is the tensor's principal value of largest size. A coupling is the size of eQVzz/h, for the isotope's tabulated quadrupole moment Q (Stone, IAEA, INDC(NDS)-0833, 2021). A site's number counts its element's sites in the structure's order.", "Our tests had no ²H, and no ¹⁴N in a molecule. Where water or a CH₃, NH₃ or NH₄ group turns, a measured coupling is an average, and can be far smaller."], "caution": "Some of these results are doubtful; see the notes after them.", "values": {"sites": {"C1": {"Vzz_1e21_V_per_m2": 2.53, "asymmetry": 0.02}, "C2": {"Vzz_1e21_V_per_m2": -3.06, "asymmetry": 0.65}, "C3": {"Vzz_1e21_V_per_m2": 3.13, "asymmetry": 0.11}, "C4": {"Vzz_1e21_V_per_m2": 3.11, "asymmetry": 0.25}, "C5": {"Vzz_1e21_V_per_m2": -2.32, "asymmetry": 0.12}, "C6": {"Vzz_1e21_V_per_m2": -2.29, "asymmetry": 0.17}, "C7": {"Vzz_1e21_V_per_m2": 3.12, "asymmetry": 0.25}, "C8": {"Vzz_1e21_V_per_m2": -2.99, "asymmetry": 0.64}, "C9": {"Vzz_1e21_V_per_m2": 2.82, "asymmetry": 0.07}, "C10": {"Vzz_1e21_V_per_m2": 2.49, "asymmetry": 0.06}, "H1": {"Vzz_1e21_V_per_m2": 2.9, "asymmetry": 0.06, "isotope": "2H", "quadrupole_coupling_size_MHz": 0.2, "highest_NQR_line_MHz": 0.153}, "H2": {"Vzz_1e21_V_per_m2": 2.82, "asymmetry": 0.08, "isotope": "2H", "quadrupole_coupling_size_MHz": 0.195, "highest_NQR_line_MHz": 0.15}, "H3": {"Vzz_1e21_V_per_m2": 2.83, "asymmetry": 0.07, "isotope": "2H", "quadrupole_coupling_size_MHz": 0.195, "highest_NQR_line_MHz": 0.15}, "H4": {"Vzz_1e21_V_per_m2": 2.82, "asymmetry": 0.07, "isotope": "2H", "quadrupole_coupling_size_MHz": 0.195, "highest_NQR_line_MHz": 0.15}, "H5": {"Vzz_1e21_V_per_m2": 2.83, "asymmetry": 0.07, "isotope": "2H", "quadrupole_coupling_size_MHz": 0.195, "highest_NQR_line_MHz": 0.15}, "H6": {"Vzz_1e21_V_per_m2": 2.85, "asymmetry": 0.09, "isotope": "2H", "quadrupole_coupling_size_MHz": 0.197, "highest_NQR_line_MHz": 0.152}, "H7": {"Vzz_1e21_V_per_m2": 2.86, "asymmetry": 0.07, "isotope": "2H", "quadrupole_coupling_size_MHz": 0.198, "highest_NQR_line_MHz": 0.152}, "H8": {"Vzz_1e21_V_per_m2": 2.92, "asymmetry": 0.07, "isotope": "2H", "quadrupole_coupling_size_MHz": 0.202, "highest_NQR_line_MHz": 0.155}, "B": {"Vzz_1e21_V_per_m2": 0.71, "asymmetry": 0.88, "isotope": "11B", "quadrupole_coupling_size_MHz": 0.694, "highest_NQR_line_MHz": 0.39}, "N1": {"Vzz_1e21_V_per_m2": 3.8, "asymmetry": 0.76, "isotope": "14N", "quadrupole_coupling_size_MHz": 1.88, "highest_NQR_line_MHz": 1.76}, "N2": {"Vzz_1e21_V_per_m2": 3.73, "asymmetry": 0.72, "isotope": "14N", "quadrupole_coupling_size_MHz": 1.84, "highest_NQR_line_MHz": 1.71}, "Cl1": {"Vzz_1e21_V_per_m2": 19.8, "asymmetry": 0.07, "Vzz_axis": "towards a neighbouring B", "isotope": "35Cl", "quadrupole_coupling_size_MHz": 39.1, "highest_NQR_line_MHz": 19.5}, "Cl2": {"Vzz_1e21_V_per_m2": 20.8, "asymmetry": 0.11, "Vzz_axis": "towards a neighbouring B", "isotope": "35Cl", "quadrupole_coupling_size_MHz": 41.1, "highest_NQR_line_MHz": 20.6}}}, "structure": {"cell": {"a": 6.831, "b": 8.61, "c": 9.281, "alpha": 68.48, "beta": 77.07, "gamma": 85.9}, "sites": [["C", "2i", 0.153, 0.2011, 0.3843], ["C", "2i", 0.1732, 0.3663, 0.3601], ["C", "2i", 0.1715, 0.1509, 0.2533], ["C", "2i", 0.2049, 0.2699, 0.1016], ["C", "2i", 0.2235, 0.4366, 0.0808], ["C", "2i", 0.2665, 0.5818, 0.9415], ["C", "2i", 0.2943, 0.6045, 0.7823], ["C", "2i", 0.33, 0.8713, 0.8752], ["C", "2i", 0.3421, 0.7623, 0.6691], ["C", "2i", 0.3608, 0.897, 0.7173], ["H", "2i", 0.1239, 0.1115, 0.5045], ["H", "2i", 0.1619, 0.4116, 0.4561], ["H", "2i", 0.1571, 0.0205, 0.2705], ["H", "2i", 0.2181, 0.2359, -0.0015], ["H", "2i", 0.278, 0.4986, 0.7494], ["H", "2i", 0.34, 0.9701, 0.9191], ["H", "2i", 0.3599, 0.7814, 0.5448], ["H", "2i", 0.3985, 1.0217, 0.6319], ["B", "2i", 0.2279, 0.6695, 0.1641], ["N", "2i", 0.2082, 0.4824, 0.2117], ["N", "2i", 0.284, 0.7172, 0.9857], ["Cl", "2i", 0.0221, 0.2333, 0.7754], ["Cl", "2i", 0.4138, 0.7346, 0.2511]], "relaxed_in": "r²SCAN+rVV10", "starting_structure": "a measured one from the Crystallography Open Database"}, "ground_state": {"method": "r²SCAN+rVV10", "program": "dft", "energy_above_hull_meV_per_atom": 233, "magnetic_order": "none"}, "notes_on_the_results": {"notes": ["By Löwdin's projections, Cl1's p orbital along the axis of Vzz holds 1.53 electrons, and the two across it 1.92 each on average; Cl2's p orbital along the axis of Vzz holds 1.51 electrons, and the two across it 1.92 each on average. These counts move charge from anions to cations, so they compare only between sites with like neighbours, and to about 0.03 electron. In our tests such counts followed large changes of a gradient, but not always those of about 10%.", "Where the asymmetry is near 1, Vzz's sign and axis say little.", "The remaining notes are on the crystal's structure and ground state.", "In r²SCAN+rVV10, a gap as narrow as this crystal's is often half the real one, or less."]}, "run_times": {"this_property": ["r²SCAN+rVV10 single point with electric field gradients (46 atoms, 96 k-points): 20 s on 16 vCPUs (AMD EPYC).", "r²SCAN+rVV10 single point (46 atoms, 96 k-points): 33 s on 16 vCPUs (AMD EPYC).", "Together these used 14 vCPU-minutes."]}}